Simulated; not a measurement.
{"formula": "NaReBr6", "space_group": "C2/m", "property": "magnetic ordering temperature, exchange couplings and magnons", "method": {"name": "r²SCAN linear response, with a classical Monte Carlo", "program": "The DFT code and UppASD 6.0.2"}, "notes": ["These values belong to the calculated collinear order, which may well not be the real one, and another order would have others.", "The spins are turned slightly, with all the electrons free to relax, and the energy is mapped on E = −Σ J e·e over pairs of unit vectors, so a positive J favours parallel spins.", "The Curie–Weiss temperature is much rougher than an ordering temperature, and can have the wrong sign where couplings compete.", "A coupling's neighbours are the number of such pairs that an atom of its first site has, on average.", "The values leave out spin–orbit coupling.", "The remaining notes are on the crystal's structure and ground state.", "Without a U, r²SCAN+rVV10 can turn an insulating oxide or halide with moments into a metal.", "The magnetic orders were compared without spin–orbit coupling, which is strong on Re, and can change which is lowest.", "r²SCAN+rVV10 can give a metal moments that are too large, or that the real one lacks, and can choose the wrong order."], "caution": "Some of these results are doubtful; see the notes after them.", "values": {"curie_temperature_K": 174, "mean_field_temperature_K": 241, "curie_weiss_temperature_K": 241, "model_keeps_the_order": true, "magnon_bandwidth_meV": 109, "spin_wave_stiffness_meV_Å2": 414, "exchange_stiffness_pJ_per_m": 1.4, "mean_spins_with_what_they_induce_μB": {"Re": 2.0}, "chief_couplings": [{"pair": "Re–Re", "distance_Å": 6.44, "neighbours": 2, "J_meV": 15.7}, {"pair": "Re–Re", "distance_Å": 6.48, "neighbours": 4, "J_meV": 5.7}, {"pair": "Re–Re", "distance_Å": 6.99, "neighbours": 2, "J_meV": 2.4}, {"pair": "Re–Re", "distance_Å": 7.89, "neighbours": 2, "J_meV": 0.4}, {"pair": "Re–Re", "distance_Å": 8.33, "neighbours": 4, "J_meV": 0.41}, {"pair": "Re–Re", "distance_Å": 9.88, "neighbours": 4, "J_meV": 0.25}]}, "structure": {"cell": {"a": 6.987, "b": 10.905, "c": 6.444, "beta": 108.23}, "sites": [["Na", "2a", 0, 0, 0], ["Re", "2d", 0, 0.5, 0.5], ["Br", "4i", 0.2737, 0, 0.7246], ["Br", "8j", 0.2057, 0.3356, 0.7351]], "relaxed_in": "r²SCAN+rVV10", "starting_structure": "a calculated one from the Open Quantum Materials Database"}, "ground_state": {"method": "r²SCAN+rVV10", "program": "dft", "energy_above_hull_meV_per_atom": 45, "magnetic_order": "ferromagnetic"}, "notes_on_the_results": {"notes": ["An oxide or a halide without a gap is often a false metal, whose couplings can be far from the real crystal's.", "In this calculation it is a metal.", "All of one atom's couplings add up to: Re +62.2 meV. The model fades them out between 12 and 24 Å, and each sum is of the faded ones, though the chief couplings are given whole.", "In the model this order is stable against every small turn, so no spiral, canting or other order lies lower.", "The magnons are from linear spin-wave theory without anisotropy. Their stiffness is the geometric mean of three principal values that run from 250 to 740 meV Å². The higher magnons would be broadened by the electrons' spin flips.", "The response is on a k-mesh of 512 points, with a smearing of 0.1 eV.", "A metal's distant couplings converge slowly. In our test on 142 metals of up to 16 atoms, by the force theorem, a k-mesh 1.5 times as fine, with the couplings faded out by 36 Å, changed the mean-field temperature by a median 1%. It changed those stiffnesses and magnon speeds that we would give as values by a median 3%, and one in ten by over 14%, and it reversed the order's stability against small turns in 9 of the metals."]}, "run_times": {"this_property": ["r²SCAN single point (8 atoms, 80 k-points, spin-polarised, light settings): 13 s on 4 vCPUs (Intel Xeon).", "r²SCAN single point with exchange couplings (8 atoms, 8×8×8 k-mesh, spin-polarised): 13 min on 4 vCPUs (Intel Xeon).", "UppASD, classical Heisenberg Monte Carlo temperature scan with the model's ground state and spin waves (1 spin and 123 couplings per cell, supercells of some thousands of spins): 2.4 min on 2 vCPUs (AMD EPYC).", "Together these used 60 vCPU-minutes."]}}